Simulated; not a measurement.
{"material": "amorphous SiO₂/largely crystalline HfO₂ with an oxide layer of 50% Gd and 50% Ta", "family": "dipole layers between amorphous silica and largely crystalline hafnia", "design": {"dopant": "Gd", "codopant": "Ta", "share": 50}, "added_cations_1e14_per_cm2": {"Gd": 3.63, "Ta": 3.63}, "method": "Learned potentials made this structure. NEP89 quenched the two films, and PET-MAD relaxed them, and then, with every mass set to 25 u, melted the middle of the stack at 5000 K, held it at 3200 K for 4.5 ps, cooled it to 1400 K in 9 ps and then to 100 K, and relaxed it. r²SCAN in VASP at 420 eV (PAW, Γ point, dipole correction) then relaxed it for up to 12 steps, towards 0.12 eV/Å. Atoms tagged 0 stayed where the potentials put them, and those tagged 2 moved as one body. A threshold shift is the vacuum step of a blank, which is the same stack with a layer of HfO₂, less this stack's. The learned potential is poor for open 4f shells, so it melted Y in place of Gd, and only the DFT relaxation tells the two apart. There Gd is trivalent, with its 4f electrons held in the core, so their levels are left out of the gap. Our DFT code has no PAW file of Eu, Gd or Yb with 4f in the core, so VASP calculated these cells. The undoped ones are our DFT code's.", "check_against_measurements": "This method missed its check: for six elements, differences between mean shifts were 0.32 V off, where 0.25 was allowed and predicting no change gives 0.44. That supports a large change's direction, and not its size. The other quantities are unchecked. Measured with Gd alone, in other stacks: about −0.35 V from a cap of unknown dose, though +0.11 V without the gate's silicon overlayer (Caraveo-Frescas et al., Applied Physics Letters, 2012).", "limits": "There is no silicon channel, gate metal or fixed charge, and the layer was put at the interface by hand. The potentials have no explicit long-range electrostatics. PET-MAD's energies favour large dipoles more than r²SCAN's do, so it probably exaggerates differences between layers. The slab's free faces can set its gap. The melt's height is fixed by an assumed volume for each oxide, which the added thickness mostly repeats.", "note": "This is one small glass. Its step scatters from glass to glass by 0.6 to 1.2 V, depending on the layer, so only the mean of many is a prediction. A state's shares are of its weight inside VASP's PAW spheres, and another division would give other shares.", "zero_of_the_shifts": "The blank only adds HfO₂ to HfO₂, which should shift nothing, yet its vacuum step lies 0.26 ± 0.05 V from that of the stack with no layer, for an unknown cause. So the zero of these shifts is unsure by about that much, and those from the blank were mostly more negative than the measured ones. This layer's mean shift is negative from the blank and positive from the stack with no layer, so the calculation doesn't show which way it moves a threshold.", "threshold_shift_of_all_cells_V": {"mean": -0.164, "standard_error": 0.07, "cells": 128, "mean_from_the_stack_with_no_layer": 0.1}, "r2SCAN": {"vacuum_step_hafnia_less_silica_eV": -0.796, "slab_gap_eV": 3.534, "highest_filled_state_shares": {"Si": 0.0, "O": 0.95, "Hf": 0.05, "Ta": 0.0, "Gd": 0.0}, "lowest_empty_state_shares": {"Si": 0.0, "O": 0.1, "Hf": 0.07, "Ta": 0.82, "Gd": 0.01}, "threshold_shift_V": -1.225, "largest_force_left_eV_per_angstrom": 0.21, "dopants": {"Gd": {"effective_coordination_number": 4.81, "oxygen_bond_angstrom": 2.251, "share_of_its_oxygens_on_Si": 0.57, "share_of_its_oxygens_on_Hf": 0.29}, "Ta": {"effective_coordination_number": 4.76, "oxygen_bond_angstrom": 1.938, "share_of_its_oxygens_on_Si": 0.12, "share_of_its_oxygens_on_Hf": 0.69}}, "Si_O_Si_bridges": 42, "oxygens_on_one_Si": 12, "O_O_bonds": 0}, "structure_from_the_learned_potentials": {"cell_angstrom": [10.5, 10.5, 30.0], "elements": "Si O Si O Si O Si Si O O O Si O Si O O O Si O O O O Si O Si O O O O Si O O O O O O Si Si Si Si Si O O O O O Si O O O O O O O O O Si O O O Si Si O O O Si O Si O O Si Si O O Hf Hf O O Hf O Hf O O O O Hf Hf O Hf O Hf O O Hf O O O O O Hf O Hf O O O O Hf O O O O Hf O O Hf O O Hf Hf O O Hf O Hf Hf O Hf O O O Hf O O O Hf O O O O O O Hf Hf O Ta Ta O Gd O O O O O O O Gd O Gd O O O O Ta Gd O Ta O O", "tags": "010100001111110111111101100110010010111010000111100000100001010011010010121221122121122112221112211121211111221211112211122212121221221222121222111111111111111111111111", "positions_angstrom": [[3.743, 9.258, 7.512], [4.882, 4.111, 10.966], [0.996, 9.025, 6.671], [4.709, 1.489, 11.205], [5.669, 6.847, 7.678], [3.729, 0.395, 7.726], [1.188, 6.043, 6.351], [9.689, 3.949, 6.12], [10.1, 8.792, 11.8], [10.459, 0.778, 12.077], [8.846, 2.282, 13.312], [8.71, 1.059, 9.513], [1.589, 7.422, 10.612], [1.477, 3.988, 11.094], [6.398, 7.084, 9.103], [7.716, 9.752, 12.578], [5.664, 5.889, 12.811], [7.658, 3.085, 14.023], [0.368, 4.575, 10.078], [8.628, 10.048, 10.075], [6.681, 3.494, 12.766], [4.381, 1.038, 14.437], [3.985, 4.706, 6.473], [5.203, 9.268, 13.053], [5.01, 1.352, 18.462], [5.349, 4.508, 5.547], [6.988, 3.467, 7.381], [8.894, 2.191, 10.671], [5.296, 7.321, 15.057], [10.188, 5.199, 8.786], [9.614, 4.097, 7.747], [0.499, 3.26, 12.16], [8.946, 6.193, 9.07], [3.477, 3.138, 6.711], [2.235, 5.196, 11.875], [4.702, 2.614, 8.793], [6.104, 4.698, 11.818], [8.592, 9.131, 11.394], [4.224, 2.741, 10.352], [4.295, 1.884, 7.408], [9.8, 2.196, 12.032], [2.595, 9.152, 6.363], [4.532, 5.652, 7.723], [8.241, 4.316, 5.414], [0.747, 9.041, 8.281], [2.59, 3.029, 10.423], [1.761, 6.759, 12.112], [7.879, 7.657, 11.142], [3.861, 5.808, 16.563], [8.18, 1.117, 6.376], [0.695, 7.567, 6.004], [9.844, 1.242, 8.386], [0.072, 10.287, 6.182], [0.232, 5.026, 5.534], [1.605, 9.984, 10.563], [2.716, 5.594, 5.948], [6.854, 4.629, 6.229], [5.634, 1.477, 6.596], [7.288, 1.22, 8.787], [4.794, 3.531, 15.642], [9.772, 1.103, 6.734], [0.764, 9.928, 11.957], [5.046, 8.304, 7.176], [3.22, 8.6, 8.905], [7.275, 5.183, 10.805], [7.641, 6.518, 9.976], [6.85, 6.189, 6.739], [1.747, 8.713, 9.579], [0.929, 5.877, 7.962], [10.278, 2.436, 5.936], [5.222, 1.968, 15.435], [7.044, 1.832, 7.291], [3.136, 8.417, 16.056], [3.023, 3.073, 22.573], [4.792, 7.704, 17.018], [1.774, 6.565, 24.159], [5.878, 4.819, 24.583], [1.332, 0.08, 16.336], [3.49, 10.036, 20.118], [0.628, 4.816, 24.586], [1.775, 3.067, 24.159], [8.445, 3.109, 18.868], [8.273, 3.066, 22.573], [9.853, 1.349, 20.97], [1.621, 3.474, 20.366], [9.686, 8.315, 23.055], [7.025, 3.068, 24.16], [1.592, 6.842, 18.119], [7.407, 3.286, 20.561], [0.63, 8.316, 24.579], [4.437, 8.319, 23.055], [5.552, 10.069, 22.77], [5.261, 6.327, 18.51], [5.337, 6.587, 20.467], [4.063, 1.3, 21.051], [0.63, 1.318, 24.582], [8.272, 6.57, 22.572], [1.621, 9.632, 19.61], [8.732, 7.004, 18.366], [5.09, 4.468, 17.527], [3.071, 4.821, 24.531], [8.572, 6.627, 20.324], [0.3, 6.564, 22.77], [5.516, 0.012, 19.24], [4.453, 8.412, 20.942], [9.711, 8.244, 20.91], [6.892, 10.045, 20.687], [10.182, 9.241, 17.954], [0.303, 3.068, 22.769], [3.021, 10.067, 22.571], [0.376, 6.62, 13.022], [9.687, 4.815, 23.056], [6.914, 5.264, 20.464], [7.086, 4.543, 17.284], [10.151, 10.055, 20.0], [4.371, 4.815, 20.921], [8.322, 1.321, 24.531], [1.774, 10.066, 24.156], [1.783, 5.141, 17.299], [3.703, 8.847, 18.383], [6.954, 7.87, 20.542], [9.688, 1.318, 23.055], [5.879, 1.317, 24.584], [7.023, 6.568, 24.158], [10.388, 2.984, 19.786], [3.072, 8.318, 24.53], [1.775, 8.759, 17.554], [3.071, 1.319, 24.524], [0.048, 1.222, 18.608], [8.319, 4.819, 24.528], [4.437, 4.819, 23.056], [9.405, 4.635, 20.812], [8.322, 8.318, 24.531], [8.271, 10.069, 22.574], [3.469, 3.099, 20.268], [5.551, 3.068, 22.771], [3.022, 6.568, 22.572], [5.88, 8.32, 24.582], [3.414, 1.31, 18.733], [0.298, 10.066, 22.769], [6.719, 1.91, 14.702], [4.439, 1.318, 23.054], [7.025, 10.068, 24.16], [5.551, 6.57, 22.768], [0.026, 6.579, 14.911], [8.857, 3.967, 16.961], [0.54, 8.015, 15.831], [3.381, 9.428, 14.188], [2.918, 7.317, 13.093], [8.181, 4.189, 15.015], [1.66, 5.496, 15.232], [1.585, 9.704, 13.26], [3.227, 4.068, 18.325], [8.268, 10.091, 19.389], [5.504, 2.855, 19.046], [3.888, 5.79, 14.345], [9.424, 2.263, 16.313], [5.951, 0.7, 12.709], [0.22, 3.962, 18.006], [8.751, 10.028, 16.107], [6.88, 1.475, 21.027], [8.571, 7.372, 15.135], [10.162, 0.569, 16.869], [6.689, 7.803, 13.496], [9.912, 5.458, 16.348], [8.53, 8.257, 16.894], [5.42, 1.305, 16.902], [6.716, 8.45, 17.084]]}, "structure_after_r2SCAN": {"cell_angstrom": [10.5, 10.5, 30.0], "elements": "Si O Si O Si O Si Si O O O Si O Si O O O Si O O O O Si O Si O O O O Si O O O O O O Si Si Si Si Si O O O O O Si O O O O O O O O O Si O O O Si Si O O O Si O Si O O Si Si O O Hf Hf O O Hf O Hf O O O O Hf Hf O Hf O Hf O O Hf O O O O O Hf O Hf O O O O Hf O O O O Hf O O Hf O O Hf Hf O O Hf O Hf Hf O Hf O O O Hf O O O Hf O O O O O O Hf Hf O Ta Ta O Gd O O O O O O O Gd O Gd O O O O Ta Gd O Ta O O", "tags": "010100001111110111111101100110010010111010000111100000100001010011010010121221122121122112221112211121211111221211112211122212121221221222121222111111111111111111111111", "positions_angstrom": [[3.743, 9.258, 7.512], [4.894, 4.13, 10.924], [0.996, 9.025, 6.671], [4.722, 1.51, 11.192], [5.669, 6.847, 7.678], [3.729, 0.395, 7.726], [1.188, 6.043, 6.351], [9.689, 3.949, 6.12], [10.215, 8.933, 11.9], [10.509, 0.922, 11.614], [8.847, 2.208, 13.238], [8.708, 1.113, 9.53], [1.411, 7.358, 10.495], [1.47, 4.002, 11.103], [6.398, 7.084, 9.103], [7.788, 9.723, 12.664], [5.57, 5.886, 12.78], [7.722, 3.116, 13.966], [0.368, 4.545, 10.06], [8.618, 10.129, 10.165], [6.726, 3.526, 12.724], [4.502, 0.999, 14.397], [3.985, 4.706, 6.473], [5.184, 9.289, 12.824], [4.935, 1.382, 18.397], [5.349, 4.508, 5.547], [6.988, 3.467, 7.381], [8.802, 2.342, 10.614], [5.027, 7.508, 14.887], [10.188, 5.199, 8.786], [9.614, 4.097, 7.747], [0.47, 3.338, 12.202], [8.946, 6.193, 9.07], [3.477, 3.138, 6.711], [2.195, 5.25, 11.867], [4.702, 2.614, 8.793], [6.094, 4.716, 11.803], [8.685, 9.176, 11.461], [4.226, 2.754, 10.349], [4.295, 1.884, 7.408], [9.781, 2.277, 11.934], [2.595, 9.152, 6.363], [4.532, 5.652, 7.723], [8.241, 4.316, 5.414], [0.747, 9.041, 8.281], [2.594, 3.04, 10.465], [1.538, 6.772, 12.028], [7.997, 7.714, 11.1], [3.767, 5.831, 16.41], [8.18, 1.117, 6.376], [0.695, 7.567, 6.004], [9.844, 1.242, 8.386], [0.072, 10.287, 6.182], [0.232, 5.026, 5.534], [1.773, 9.906, 10.607], [2.716, 5.594, 5.948], [6.854, 4.629, 6.229], [5.634, 1.477, 6.596], [7.288, 1.22, 8.787], [4.702, 3.505, 15.599], [9.772, 1.103, 6.734], [0.858, 10.115, 11.933], [5.046, 8.304, 7.176], [3.22, 8.6, 8.905], [7.277, 5.265, 10.845], [7.664, 6.566, 9.978], [6.85, 6.189, 6.739], [1.742, 8.683, 9.565], [0.929, 5.877, 7.962], [10.278, 2.436, 5.936], [5.259, 1.988, 15.408], [7.044, 1.832, 7.291], [2.947, 8.458, 15.967], [2.886, 3.11, 22.448], [4.595, 7.727, 16.908], [1.637, 6.601, 24.035], [5.74, 4.856, 24.458], [1.177, 0.108, 16.296], [3.363, 10.059, 20.008], [0.49, 4.852, 24.461], [1.637, 3.104, 24.034], [8.315, 3.177, 18.786], [8.135, 3.103, 22.449], [9.723, 1.368, 20.873], [1.497, 3.48, 20.231], [9.549, 8.352, 22.93], [6.887, 3.104, 24.035], [1.494, 6.867, 17.985], [7.232, 3.318, 20.455], [0.492, 8.352, 24.455], [4.299, 8.356, 22.93], [5.414, 10.105, 22.645], [5.101, 6.354, 18.4], [5.19, 6.623, 20.351], [3.91, 1.334, 20.931], [0.492, 1.354, 24.458], [8.134, 6.607, 22.448], [1.489, 9.689, 19.499], [8.558, 7.024, 18.307], [4.966, 4.504, 17.42], [2.933, 4.857, 24.407], [8.415, 6.657, 20.252], [0.163, 6.6, 22.645], [5.392, 0.027, 19.184], [4.293, 8.431, 20.831], [9.555, 8.279, 20.807], [6.789, 10.072, 20.597], [10.042, 9.241, 17.878], [0.165, 3.104, 22.644], [2.883, 10.103, 22.447], [0.15, 6.531, 12.894], [9.55, 4.852, 22.932], [6.762, 5.301, 20.372], [6.96, 4.543, 17.107], [10.028, 10.077, 19.905], [4.23, 4.852, 20.805], [8.184, 1.357, 24.406], [1.636, 10.102, 24.032], [1.634, 5.157, 17.201], [3.566, 8.889, 18.271], [6.799, 7.906, 20.441], [9.55, 1.354, 22.931], [5.741, 1.354, 24.46], [6.885, 6.605, 24.034], [10.244, 3.016, 19.73], [2.934, 8.354, 24.405], [1.626, 8.799, 17.454], [2.934, 1.356, 24.4], [-0.12, 1.249, 18.54], [8.181, 4.855, 24.403], [4.299, 4.855, 22.931], [9.282, 4.692, 20.711], [8.185, 8.355, 24.407], [8.134, 10.106, 22.449], [3.344, 3.138, 20.147], [5.413, 3.104, 22.646], [2.884, 6.604, 22.448], [5.742, 8.357, 24.457], [3.329, 1.359, 18.602], [0.161, 10.103, 22.645], [6.772, 2.019, 14.723], [4.302, 1.354, 22.929], [6.888, 10.104, 24.036], [5.413, 6.606, 22.643], [-0.153, 6.561, 14.829], [8.774, 4.004, 16.902], [0.389, 8.034, 15.681], [3.386, 9.459, 14.092], [2.622, 7.469, 13.004], [8.31, 4.284, 14.858], [1.506, 5.496, 15.138], [1.615, 10.234, 13.287], [3.11, 4.12, 18.213], [8.146, 10.127, 19.281], [5.401, 2.907, 18.976], [3.696, 5.844, 14.187], [9.287, 2.295, 16.234], [6.025, 0.724, 12.663], [0.114, 3.95, 17.939], [8.572, 10.032, 16.04], [6.742, 1.502, 20.924], [8.403, 7.341, 15.098], [9.998, 0.58, 16.807], [6.62, 7.812, 13.44], [9.854, 5.546, 16.402], [8.353, 8.272, 16.83], [5.45, 1.314, 16.871], [6.527, 8.435, 16.968]]}, "run_times": ["melt and quench of 2 cells with the learned potential PET-MAD, 64 runs (168 atoms): 2,312 to 5,656 s each on 4 vCPUs (AMD EPYC, Intel Xeon).", "r²SCAN relaxation in VASP, 128 runs (168 atoms): 1,260 to 5,704 s each on 16 vCPUs (AMD EPYC, Intel Xeon).", "HSE06 single point in VASP, 4 runs (168 atoms): 2,047 to 4,325 s each on 16 vCPUs (AMD EPYC)."]}